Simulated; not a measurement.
{"material": "amorphous Si₇₁H₂₉ at 2.056 g/cm³", "nominal_atomic_percent": {"H": 29.0, "Si": 71.0}, "how_its_cells_were_made": "Learned potentials (NEPs) cooled 6 melts of about 124 atoms (starting temperature 2100 to 2200 K) at 4.5 to 78 K/ps, at the stated density. Of several coolings of each, the amorphous one of lowest energy was annealed by the learned potential PET-MAD. The amorphous ones were 6 from NEP89. VASP, in r²SCAN+rVV10 without spin, then relaxed each glass's atoms at 0 K. Springs hindered gas molecules from forming while it was hot. The density is an input. So fast a quench leaves far more dangling bonds than a real film has, and the composition may really crystallise or unmix.", "cell": "Number 6 of 6. One cell's values scatter about the glass's.", "atoms_in_the_cell": {"H": 36, "Si": 88}, "structure": {"method": "A learned potential's quench, last relaxed in r²SCAN+rVV10 by our DFT code.", "cubic_cell_side_angstrom": 12.652, "positions_angstrom": {"H": [[0.53, 1.52, 12.48], [3.58, 11.32, 5.03], [5.09, 10.78, 12.0], [1.54, 2.78, 7.39], [10.71, 2.06, 9.23], [10.5, 0.67, 0.74], [11.36, 11.84, 3.05], [12.63, 7.84, 9.78], [11.06, 7.84, 11.03], [1.31, 9.23, 8.52], [0.67, 6.98, 4.51], [3.05, 11.77, 3.08], [11.97, 8.74, 1.2], [2.16, 6.87, 7.47], [1.31, 8.26, 6.67], [10.8, 11.86, 8.39], [8.75, 0.5, 10.18], [0.83, 10.26, 2.35], [0.72, 4.13, 11.7], [0.12, 11.56, 7.44], [11.88, 6.08, 3.75], [10.32, 9.8, 12.44], [8.05, 11.55, 0.05], [11.99, 9.11, 7.83], [11.38, 2.08, 11.38], [6.33, 8.31, 3.04], [8.36, 10.71, 10.37], [9.01, 2.33, 11.71], [12.42, 9.62, 11.29], [1.93, 2.19, 10.99], [5.71, 9.06, 10.11], [11.34, 8.21, 3.78], [1.56, 12.25, 9.98], [0.51, 10.89, 0.53], [11.23, 6.72, 1.68], [1.03, 1.14, 2.06]], "Si": [[2.97, 8.88, 3.9], [7.11, 8.3, 0.12], [7.71, 1.02, 9.25], [2.64, 9.35, 9.15], [7.15, 5.14, 0.32], [6.38, 10.31, 4.62], [2.24, 8.06, 0.14], [9.95, 11.65, 3.54], [1.64, 6.17, 1.6], [6.08, 11.35, 2.5], [8.86, 5.08, 1.84], [3.08, 5.2, 4.94], [11.45, 6.19, 6.9], [6.4, 7.82, 10.61], [3.89, 11.66, 6.46], [9.13, 9.81, 2.46], [7.51, 10.46, 0.92], [9.85, 6.98, 11.02], [5.39, 1.24, 4.61], [8.41, 9.15, 4.59], [11.23, 5.19, 4.74], [3.02, 1.35, 4.73], [8.24, 10.07, 9.03], [6.62, 0.96, 2.65], [12.12, 5.6, 1.3], [0.95, 9.96, 12.11], [5.88, 6.75, 5.93], [6.25, 12.11, 6.09], [10.57, 1.59, 1.92], [1.7, 3.93, 8.35], [8.96, 5.24, 4.2], [10.31, 3.07, 11.71], [2.18, 3.85, 1.77], [11.6, 1.85, 6.33], [2.68, 0.91, 7.01], [4.23, 9.66, 7.53], [10.87, 3.09, 8.17], [4.76, 8.77, 5.44], [5.32, 5.09, 4.4], [12.49, 8.25, 6.72], [2.06, 3.38, 4.08], [12.32, 4.95, 8.66], [1.16, 12.5, 4.47], [5.49, 3.41, 7.86], [0.82, 6.65, 10.06], [1.07, 10.26, 3.82], [2.88, 7.53, 10.58], [8.86, 1.02, 3.35], [6.11, 10.81, 8.2], [8.86, 4.27, 7.93], [10.51, 8.87, 0.94], [10.08, 10.47, 5.51], [6.04, 3.22, 5.59], [8.41, 7.78, 9.38], [12.51, 5.37, 11.69], [2.34, 11.12, 10.58], [4.38, 4.29, 11.37], [12.4, 1.3, 3.27], [4.37, 11.92, 11.34], [9.67, 11.25, 7.63], [3.66, 9.14, 1.66], [7.29, 3.27, 9.36], [10.68, 3.79, 1.24], [9.19, 6.56, 7.53], [5.62, 5.59, 2.07], [2.84, 5.57, 7.21], [8.15, 7.02, 5.49], [3.87, 11.45, 1.89], [11.86, 9.21, 4.75], [12.47, 3.19, 4.63], [1.67, 1.8, 0.75], [4.11, 1.69, 8.67], [1.96, 6.84, 3.8], [5.01, 5.7, 7.92], [10.64, 4.91, 10.38], [4.76, 6.27, 10.19], [5.61, 2.05, 0.78], [0.5, 0.13, 6.69], [2.87, 2.98, 10.15], [5.59, 7.89, 1.8], [5.58, 0.04, 9.51], [8.23, 0.34, 7.06], [8.31, 3.62, 5.73], [9.41, 1.63, 5.52], [4.32, 4.02, 1.05], [6.48, 3.33, 11.61], [9.03, 7.06, 0.55], [3.75, 0.63, 0.46]]}}, "density": {"method": "It's an input.", "g_per_cm3": 2.06}, "pressure": {"method": "The static pressure at that density, in r²SCAN+rVV10 by our DFT code.", "known_error": "It was within 1.5 GPa of VASP's in 19 films. It depends on the quench, and isn't a prediction of a deposited film's stress.", "gpa": 3.4}, "thermal_conductivity": {"method": "Calculated by the harmonic theory of Allen and Feldman, in r²SCAN+rVV10 without spin, by our plane-wave PAW DFT code. That relaxed the cell's atoms again at its volume, to 0.003 eV/Å, and found its force constants by perturbation theory, at 500 eV and the k-point (¼, ¼, ¼). They were interpolated to 4×4×4 wavevectors. The long-ranged forces of the Born charges are left out in this cell, where the filled and empty levels at that k-point, which may be a defect's, lie within 0.5 eV, and the levels there are smeared by 0.05 eV. A mode's diffusivity sums its couplings to the others by the heat flux, and we gave that sum's delta function a Gaussian's standard deviation of 1.2 meV, which is four spacings of the lower half of the modes. The modes have Bose–Einstein statistics, and the structure is frozen at every temperature. Anharmonicity, the long free paths of sound waves, any electrons' heat and a film's interfaces are left out.", "known_error": "It failed its check, and can read far too low. For 17 films of silicon nitride, silicon and carbon at room temperature, it gave a median 0.7 of the measured value, and 0.4 to 1.0 for eight in ten. It told them apart no better than one constant does. Hydrogenated silicon came out at a third of the measured value, and a bulk diamond-like carbon at under a tenth. Three carbon films read 0.8 to 1.5 at room temperature, and 0.4 to 0.9 at 100 K.", "at_300_k_w_per_m_k": 0.546, "along_x_y_and_z_at_300_k_w_per_m_k": [0.515, 0.552, 0.572], "by_temperature_w_per_m_k": {"100 K": 0.335, "150 K": 0.428, "200 K": 0.486, "250 K": 0.522, "300 K": 0.546, "400 K": 0.574, "500 K": 0.588, "600 K": 0.597}}, "run_times": ["r²SCAN+rVV10 relaxation, perturbation theory and Allen–Feldman sums in our DFT code (124 atoms): 3,270 s on 16 vCPUs (AMD EPYC)."]}